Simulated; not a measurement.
{"formula": "BiMnIn2S6", "space_group": "P2_1/m", "property": "orbital make-up of the electronic states", "method": {"name": "r²SCAN+rVV10, with Löwdin's projections of the states", "program": "our DFT code", "known_error": "In our tests on 61 crystals, our DFT code and VASP agreed within 0.05 eV on a centre and 1 point on a share nine times in ten, but another choice of orbitals often changes a share by 10 to 60% of itself, and typically moves a centre by 0.1 eV, or by 0.3 for an early metal's d and 0.7 for a metal's p."}, "notes": ["Our DFT code projects the states on free atoms' orbitals, made orthogonal by Löwdin's method, and our own script averages over energy, so counts and shares are approximate.", "A shell's centre is the mean energy of the middle 80% of its filled states, over all its element's atoms, and its marks are the means around their 10% and 90% points. Its count includes its share of the bonds, so a formally empty shell has one too.", "Energies are from the valence-band top, and states are counted down to −12 eV, or −17 for Bi 6s, Bi 6p, In 5s, In 5p and S 3p. A shell may have gaps between its marks, so its centre is a mean and needn't be a level. Weight in a distant band can pull a mark far out, and the centre too.", "The shares of the highest filled and the lowest empty state are means over any states that are degenerate with them. Those within 0.3 eV can differ, since a flatter band nearby can outweigh that state.", "The rest of the states lies in shells that aren't named, such as most elements' outer s, or in no orbital, as between the atoms. Most metals' empty p shells aren't projected on, so their neighbours' counts and shares take in part of that weight.", "These states are calculated without spin–orbit coupling, which would split Bi 6p and In 5p.", "The remaining notes are on the crystal's structure and ground state.", "Without a U, the gap in r²SCAN+rVV10 of a compound with moments on an open d shell can be several times too narrow.", "r²SCAN+rVV10 can choose the wrong magnetic order, or give one to a crystal that really has none."], "caution": "The crystal's structure or ground state is in some doubt; see the notes after the results.", "structure": {"cell": {"a": 11.212, "b": 3.866, "c": 12.37, "beta": 115.11}, "sites": [["Bi", "2e", 0.0992, 0.25, 0.3932], ["Mn", "2e", 0.608, 0.25, 0.8933], ["In", "2e", 0.2274, 0.25, 0.7696], ["In", "2e", 0.4603, 0.25, 0.3618], ["S", "2e", -0.0011, 0.25, 0.7709], ["S", "2e", 0.2973, 0.25, 0.1325], ["S", "2e", 0.4299, 0.25, 0.7087], ["S", "2e", 0.6534, 0.25, 0.5748], ["S", "2e", 0.6568, 0.25, 0.0903], ["S", "2e", 0.8666, 0.25, 0.4]], "relaxed_in": "r²SCAN+rVV10", "starting_structure": "a calculated one from the Open Quantum Materials Database"}, "values": {"filled_shells": {"Bi 6s": {"electrons_per_atom": 1.9, "centre_eV": -9.86, "lower_mark_eV": -13.5, "upper_mark_eV": -3.6}, "Bi 6p": {"electrons_per_atom": 2.2, "centre_eV": null, "lower_mark_eV": null, "upper_mark_eV": -1.6}, "Mn 3d": {"electrons_per_atom": 5.3, "centre_eV": -2.54, "lower_mark_eV": -4.0, "upper_mark_eV": -0.5}, "In 5s": {"electrons_per_atom": 0.9, "centre_eV": -6.04, "lower_mark_eV": -12.8, "upper_mark_eV": -3.0}, "In 5p": {"electrons_per_atom": 1.6, "centre_eV": null, "lower_mark_eV": null, "upper_mark_eV": -1.5}, "S 3p": {"electrons_per_atom": 4.7, "centre_eV": -2.17, "lower_mark_eV": -4.7, "upper_mark_eV": -0.5}}, "shares_within_0.3_eV_of_the_valence_band_top_percent": {"S 3p": 76, "Mn 3d": 18, "In 5p": 1, "Bi 6s": 1, "the rest": 3}, "shares_within_0.3_eV_of_the_conduction_band_bottom_percent": {"S 3p": 53, "Mn 3d": 39, "In 5p": 1, "In 5s": 1, "Bi 6p": 1, "the rest": 5}, "shares_of_the_highest_filled_state_percent": {"S 3p": 71, "Mn 3d": 23, "In 5p": 2, "Bi 6s": 1, "the rest": 3}, "shares_of_the_lowest_empty_state_percent": {"S 3p": 50, "Mn 3d": 43, "In 5p": 1, "In 5s": 1, "Bi 6p": 1, "the rest": 6}}, "ground_state": {"method": "r²SCAN+rVV10", "program": "our DFT code", "energy_above_hull_meV_per_atom": 84, "magnetic_order": "antiferromagnetic"}, "notes_on_the_results": {"notes": ["Part of Bi 6p lies far down, among the s bands, which pull its lower mark down to −11.4 eV, and can pull its centre too, which comes out at −3.86 eV, so neither is given as a value.", "Part of In 5p lies far down, among the s bands, which pull its lower mark down to −12.9 eV, and can pull its centre too, which comes out at −6.27 eV, so neither is given as a value.", "The remaining notes are on the crystal's structure and ground state.", "The crystal's relaxation moved far from the starting structure.", "The ground state's band edges weren't searched for again with spin–orbit coupling, so its gap with that may be too wide."]}, "run_times": {"this_property": ["Our DFT code, r²SCAN+rVV10 single point with density of states (40 atoms, 36 k-points, 210-point k-mesh for the density of states, spin-polarised): 8.9 min on 16 vCPUs (AMD EPYC)."]}}